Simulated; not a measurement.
{"series": "Capture at the levels of Ge_C–Mg_C in diamond", "what_changes": "the charge", "about": "These values are gathered from the members' own records, and the series may have further members that aren't given here. A pair of members is compared in the methods that have both. The methods disagree on it if two put it in opposite orders, each by more than any stated margin, and it's otherwise too close to tell if one is within that margin. Signs are counted likewise. A percentage is null where the mean size is within the margin. Agreement between methods doesn't show that they're right.", "quantities": [{"quantity": "the level above the valence band, in eV", "methods_and_checks": ["DFT, in supercells of 120 to 224 sites, with the screened hybrid HSE06, r²SCAN with 1/ε∞ of exact exchange (DD-r²SCAN), the middle-range hybrid HISS and plain r²SCAN. Each has its own band edges and its own curves, along the line between the two charges' minima. A small v is a vacancy. HSE06's levels passed their lab check, missing 55 measured ones, mostly in Si, Ge and GaN, by 0.13 eV on average (10% of the gap), while HISS's and r²SCAN's failed it. HSE06's differences within a host missed by 0.14 eV, nearly their own mean size, its only three in oxides were about 0.4 eV too shallow, and no gate oxide or silicon nitride was checked."], "members": [{"member": "(+1/0)", "note": "Its own record has further notes. In Ge_C–Mg_C(+1), Mg has left its site. In Ge_C–Mg_C(0), Mg has left its site.", "HSE06": 0.49, "DD-r²SCAN": 0.61, "HISS": 0.7, "r²SCAN": 0.21}, {"member": "(0/-1)", "note": "Its own record has further notes. In Ge_C–Mg_C(0), Mg has left its site. In Ge_C–Mg_C(-1), Mg has left its site.", "HSE06": 4.54, "DD-r²SCAN": 4.56, "HISS": 4.93, "r²SCAN": 3.89}, {"member": "(-1/-2)", "note": "Its own record has further notes. In Ge_C–Mg_C(-1), Mg has left its site. In Ge_C–Mg_C(-2), Mg has left its site. It's outside the gap in r²SCAN.", "HSE06": 4.89, "DD-r²SCAN": 5.08, "HISS": 5.33, "r²SCAN": 4.37}], "agreement": {"margin": 0.03, "all methods": {"on_each_member's_sign": {"agree": 3, "disagree": 0}, "on_each_pair's_order": {"agree": 3, "disagree": 0}}, "DD-r²SCAN against HSE06": {"on_each_member's_sign": {"agree": 3, "disagree": 0}, "on_each_pair's_order": {"agree": 3, "disagree": 0}, "mean_difference": 0.11, "mean_absolute_difference_as_percent_of_the_mean_size": 3.3, "mean_absolute_difference_in_changes_between_members_as_percent_of_their_mean_size": 3.9}, "HISS against HSE06": {"on_each_member's_sign": {"agree": 3, "disagree": 0}, "on_each_pair's_order": {"agree": 3, "disagree": 0}, "mean_difference": 0.347, "mean_absolute_difference_as_percent_of_the_mean_size": 10.5, "mean_absolute_difference_in_changes_between_members_as_percent_of_their_mean_size": 5.2}, "r²SCAN against HSE06": {"on_each_member's_sign": {"agree": 3, "disagree": 0}, "on_each_pair's_order": {"agree": 3, "disagree": 0}, "mean_difference": -0.483, "mean_absolute_difference_as_percent_of_the_mean_size": 14.6, "mean_absolute_difference_in_changes_between_members_as_percent_of_their_mean_size": 8.4}}}, {"quantity": "the mean of the two charges' relaxation energies, in eV", "methods_and_checks": ["DFT, in supercells of 120 to 224 sites, with the screened hybrid HSE06, r²SCAN with 1/ε∞ of exact exchange (DD-r²SCAN), the middle-range hybrid HISS and plain r²SCAN. Each has its own band edges and its own curves, along the line between the two charges' minima. A small v is a vacancy. These missed their lab check: 20 in HSE06, mostly in GaN, were too large by 0.17 eV on average (53% of their mean), as an offset and not a factor, though changes within a host were good to 28%."], "members": [{"member": "(+1/0)", "note": "Its own record has further notes. In Ge_C–Mg_C(+1), Mg has left its site. In Ge_C–Mg_C(0), Mg has left its site. r²SCAN's rests on an extended curve.", "HISS": 0.28, "r²SCAN": 0.05}, {"member": "(0/-1)", "note": "Its own record has further notes. In Ge_C–Mg_C(0), Mg has left its site. In Ge_C–Mg_C(-1), Mg has left its site.", "HSE06": 1.04, "DD-r²SCAN": 1.08, "HISS": 1.17, "r²SCAN": 0.95}, {"member": "(-1/-2)", "note": "Its own record has further notes. In Ge_C–Mg_C(-1), Mg has left its site. In Ge_C–Mg_C(-2), Mg has left its site.", "HSE06": 0.4, "DD-r²SCAN": 0.41, "HISS": 0.46, "r²SCAN": 0.34}]}, {"quantity": "the classical barrier to capturing an electron, in eV, where the level is in the gap and the curves give one under 2.5", "methods_and_checks": ["DFT, in supercells of 120 to 224 sites, with the screened hybrid HSE06, r²SCAN with 1/ε∞ of exact exchange (DD-r²SCAN), the middle-range hybrid HISS and plain r²SCAN. Each has its own band edges and its own curves, along the line between the two charges' minima. A small v is a vacancy. These missed their lab check: half of 16 in HSE06 were 0.12 to 2.3 eV where the measured activation energy is under 0.09, so a high one doesn't show that the real capture is slow."], "members": [{"member": "(+1/0)", "note": "Its own record has further notes. In Ge_C–Mg_C(+1), Mg has left its site. In Ge_C–Mg_C(0), Mg has left its site. HSE06's is over 2.5."}, {"member": "(0/-1)", "note": "Its own record has further notes. In Ge_C–Mg_C(0), Mg has left its site. In Ge_C–Mg_C(-1), Mg has left its site. HSE06's, DD-r²SCAN's, HISS's and r²SCAN's rest on an extended curve."}, {"member": "(-1/-2)", "note": "Its own record has further notes. In Ge_C–Mg_C(-1), Mg has left its site. In Ge_C–Mg_C(-2), Mg has left its site.", "HSE06": 0.0, "DD-r²SCAN": 0.0, "HISS": 0.01}]}]}